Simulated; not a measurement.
{"formula": "Si2ON2", "space_group": "Cmc2_1", "property": "point defect", "of": {"defect": "F on N's site"}, "method": {"name": "HSE06 supercell at one k-point, with the atoms relaxed from where r²SCAN left them after a search in PBEsol, and corrected for its size, with r²SCAN's changes of energy in a larger supercell of 160 atoms", "program": "VASP 6.6.1, with our DFT code for the band gap and the permittivities, and pydefect 0.10.1 for the correction", "known_error": "This sort of defect wasn't checked systematically, but donors' levels deeper than 0.1 eV were 0.3 eV from measured ones on average, and anion vacancies' 0.5 eV; those tests had no larger supercell and no relaxation in the hybrid. This method failed a later check on impurities of many sorts, though it would have passed without the cases in Ge. It missed 11 of 52 measured levels, and we allowed at most a fifth. With each missed one put at a band edge, it was off by 17% of the gap on average, and a guess of mid-gap by 24%. That leaves out 54 more, which it hadn't settled or hadn't been run for. Of the 33 in hosts other than Ge it missed 2, and was off by 9%, against that guess's 24%."}, "notes": ["Charges from +2 to −4 were calculated, in a supercell of 80 atoms whose images lie 10.5 Å apart. There, at one mean-value k-point, away from Γ, VASP relaxed 32 defect structures with PBEsol, and then, with r²SCAN, the best at each charge that the defect held. A relaxation stops, often at its first step in the second functional, once it is predicted to gain under 4 meV more in the first or 8 meV in the second, and that gain is counted. One that runs out of steps may have up to 50 meV left. The size correction (after Kumagai and Oba) uses a static permittivity of 5.3 to 6.4 by axis.", "Only the nearest neighbours are listed, so longer bonds may be left out.", "The remaining notes are on the crystal's structure and ground state.", "The gap in r²SCAN is typically 20 to 30% too narrow, by our tests."], "caution": "Some of these results are doubtful; see the notes after them.", "values": {"host_band_gap_eV": 6.59, "stable_charges": [2, 0, -1, -2], "transition_levels": [{"charges": "+2/0", "above_valence_band_eV": 2.67, "below_conduction_band_eV": 3.91}, {"charges": "0/-1", "above_valence_band_eV": 4.47, "below_conduction_band_eV": 2.12}, {"charges": "-1/-2", "above_valence_band_eV": 4.63, "below_conduction_band_eV": 1.96}]}, "structure": {"cell": {"a": 8.885, "b": 5.501, "c": 4.856}, "sites": [["Si", "8b", 0.1768, 0.1506, 0], ["O", "4a", 0, 0.2108, 0.0513], ["N", "8b", 0.2183, 0.1241, 0.6552]], "relaxed_in": "r²SCAN", "starting_structure": "a measured one from the Crystallography Open Database"}, "ground_state": {"method": "r²SCAN", "program": "our DFT code", "energy_above_hull_meV_per_atom": 0, "magnetic_order": "none"}, "notes_on_the_results": {"notes": ["VASP then relaxed the perfect cell and seven of the defect's structures in HSE06, on the same lattice. The perfect cell's atoms moved by up to 0.03 Å, which gained 0.02 eV, and the defect's structures were given the same moves beforehand. The valence-band top is the perfect cell's highest level, moved by r²SCAN's step from its k-point to the true top. The gap of 6.59 eV is HSE06's by our DFT code on r²SCAN's structure, less the 0.02 eV by which relaxing narrowed it at the cell's k-point.", "With r²SCAN, VASP also relaxed the states that are stable or nearly so in a larger supercell, of 160 atoms whose images lie 13.2 Å apart, and corrected them likewise. That changed their energies by −0.07 eV at +2, −0.05 eV at +1, −0.12 eV at 0, +0.02 eV at −1 and −0.03 eV at −2. HSE06 wasn't run in that cell, and its energies at those charges are given the same changes. A still larger cell might move a level by up to as much again, either way.", "As the Fermi level rises through the gap, the defect's charge goes from +2 to 0, then −1, then −2. (+2/0) lies 2.67 eV above the valence-band top and 3.91 eV below the conduction-band bottom. It takes more than one electron at once (negative U), and there the charge +1 lies 0.24 eV higher. (0/−1) lies 4.47 eV above the valence-band top and 2.12 eV below the conduction-band bottom. (−1/−2) lies 4.63 eV above the valence-band top and 1.96 eV below the conduction-band bottom.", "Counting from the valence-band top, the study from r²SCAN's energies, in HSE06's gap of 6.61 eV on r²SCAN's structure, has (+2/0) at 2.68 eV; (0/−1) at 4.43 eV; (−1/−2) at 4.75 eV.", "At a charge of +2, it has 2 Si at 1.76 to 1.80 Å, where N had 3 Si at 1.72 Å (of which 1 Si is now 2.91 Å away), and lies 0.3 Å off the site, and one Si atom has moved 0.9 Å away from the defect's site. At a charge of 0, it has 1 Si at 1.66 Å, where N had 3 Si at 1.72 Å (of which 2 Si are now 2.35 to 2.47 Å away), and lies 1.3 Å off the site. At a charge of −1, with one unpaired electron and 52% of the atoms' spin on two Si, it has 1 Si at 1.78 Å, where N had 3 Si at 1.72 Å (of which 2 Si are now 2.55 to 2.67 Å away), and lies 1.7 Å off the site. At a charge of −2, it has 2 Si at 1.92 to 2.15 Å and 1 O at 2.30 Å, where N had 3 Si at 1.72 Å (of which 2 Si are now 2.60 to 2.78 Å away), and lies 1.9 Å off the site.", "The defect's own relaxation in HSE06 gained 0.01 eV at +2, 0.01 eV at +1, 0.01 eV at 0, 0.01 eV at −1, 0.01 eV at −2, 0.01 eV at −3 and 0.02 eV at −4.", "The following capture's numbers are only for information, and aren't settled, since one of its two states isn't counted as stable. At a charge of +2 the defect can capture an electron from the conduction-band bottom, which frees 3.67 eV. The atoms then move, by 5.2 amu^½ Å in mass-weighted distance, and give 2.61 eV to phonons, so the emission peaks at 1.06 eV. Of that relaxation, 0.25 eV is the correction for the cell's size, mostly for the ions' polarisation beyond it. The motion and its forces are only those within the cell. By the forces that set off that motion, the phonons' mean energy is 38 meV, and so the Huang–Rhys factor is 70. That makes the band 0.74 eV wide at half its height in the cold, and 0.94 eV at 300 K. The two states' parabolas cross 0.11 eV up, which is the classical barrier to capture without light. Any error in HSE06's gap passes into these energies. This capture is at the level (+2/+1), 2.91 eV above the valence-band top and 3.67 eV below the conduction-band bottom. That isn't among the levels above, since the state at a charge of +1 misses being stable by 0.24 eV where it comes nearest. In that state, with one unpaired electron and 56% of the atoms' spin on one Si, it has 2 Si at 1.77 Å, where N had 3 Si at 1.72 Å (of which 1 Si is now 2.97 Å away), and one Si atom has moved 1.0 Å away from the defect's site.", "The charge −1 is stable by only 0.08 eV, which is within this method's error, so it may not be stable at all. HSE06 often makes so wide a gap too narrow, by a few tenths of an eV or, in the widest, by over 2 eV, so levels may lie further from one edge or both than is given, and one just inside the true gap may be missed.", "The functionals r²SCAN and HSE06 agree that this defect can turn positive (a donor level) or negative (an acceptor level), and that it is stable at a charge of +2, 0, −1 and −2. A level counts here however deep it is, and needn't dope the crystal. Of the levels that can be compared, (−1/−2) differs most: r²SCAN and HSE06 put it 72% and 70% of the way up their gaps, and differ by 2% of the gap. These results aren't independent: the hybrid starts from r²SCAN's structures and spins and tries no other charge, and r²SCAN takes HSE06's band edges. The defect wasn't calculated in DD-RSH-CAM."]}, "run_times": {"this_property": ["Our DFT code, r²SCAN single point (10 atoms, 72 k-points): 4 s on 4 vCPUs (AMD EPYC).", "Our DFT code, HSE06 single point with band energies (10 atoms, 60 k-points, bands at 2 k-points): 28 s on 16 vCPUs (AMD EPYC).", "Our DFT code, r²SCAN single point with band energies (10 atoms, 180 k-points, bands at 4 k-points): 5 s on 4 vCPUs (AMD EPYC).", "Our DFT code, r²SCAN DFPT Γ-point phonons, permittivity and Born charges with their ground state (10 atoms, 72 k-points, further k-points of its own for the field's response): 14 s on 16 vCPUs (AMD EPYC).", "pydefect, finite-size charge corrections, 44 runs: 2 to 5 s each on 4 vCPUs (AMD EPYC), summing to 1.8 min.", "Its runs, timed or not, include those on the perfect crystal, and the semilocal search for the defect's structures."]}}